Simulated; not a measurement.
{"formula": "ZrNiAl2", "space_group": "R-3m", "property": "electric field gradients and quadrupole couplings", "method": {"name": "r²SCAN", "program": "our DFT code", "known_error": "In our tests on 74 crystals, none a known magnet or with a U, 83 quadrupole couplings lay typically 10% from the measured ones, but small ones can be far off, and in four salts with nearly degenerate d orbitals Fe's Mössbauer splittings were mostly 1.6 to 3 times too large."}, "notes": ["The gradients are for atoms at rest. Vzz is the tensor's principal value of largest size. A coupling is the size of eQVzz/h, for the isotope's tabulated quadrupole moment Q (Stone, IAEA, INDC(NDS)-0833, 2021). A site's number counts its element's sites in the structure's order.", "The gradients are those of the magnetic state, whose order, uneven filling of the orbitals or slight distortion can give a site a gradient or an asymmetry that the structure's symmetry forbids. Where it makes a site's atoms differ, the largest is given. An NQR line leaves out the hyperfine field of that order, which would split it."], "caution": "Some of these results are doubtful; see the notes after them.", "values": {"sites": {"Zr1": {"Vzz_1e21_V_per_m2": 0.16, "asymmetry": 0.0, "isotope": "91Zr", "quadrupole_coupling_size_MHz": 0.681, "highest_NQR_line_MHz": 0.204}, "Zr2": {"Vzz_1e21_V_per_m2": 2.07, "asymmetry": 0.0, "isotope": "91Zr", "quadrupole_coupling_size_MHz": 8.8, "highest_NQR_line_MHz": 2.64}, "Ni1": {"Vzz_1e21_V_per_m2": 2.8, "asymmetry": 0.0, "isotope": "61Ni", "quadrupole_coupling_size_MHz": 11.0, "highest_NQR_line_MHz": 5.48}, "Ni2": {"Vzz_1e21_V_per_m2": -0.49, "asymmetry": 0.0, "isotope": "61Ni", "quadrupole_coupling_size_MHz": 1.91, "highest_NQR_line_MHz": 0.955}, "Al": {"Vzz_1e21_V_per_m2": -1.26, "asymmetry": 0.17, "Vzz_axis": "at 29° to its shortest bond (to Ni)", "isotope": "27Al", "quadrupole_coupling_size_MHz": 4.46, "highest_NQR_line_MHz": 1.33}}}, "structure": {"cell": {"a": 5.21, "c": 23.804}, "sites": [["Zr", "3a", 0, 0, 0], ["Zr", "6c", 0, 0, 0.144], ["Ni", "3b", 0, 0, 0.5], ["Ni", "6c", 0, 0, 0.3348], ["Al", "18h", 0.1659, 0.8341, 0.2519]], "relaxed_in": "r²SCAN", "starting_structure": "a calculated one from the Alexandria database"}, "ground_state": {"method": "r²SCAN", "program": "our DFT code", "energy_above_hull_meV_per_atom": 41, "magnetic_order": "ferromagnetic", "kind_of_order_is_decided_in_this_method": false}, "notes_on_the_results": {"notes": ["By Löwdin's projections, Al's p orbital along the axis of Vzz holds 0.95 electrons, and the two across it 0.79 each on average. These counts move charge from anions to cations, so they compare only between sites with like neighbours, and to about 0.03 electron. In our tests an imbalance of under 0.2 electron followed the gradient poorly.", "The gradient at Ni1 and Ni2 is less sure than the known error says. In our repeats of gradients over 0.3 × 10²¹ V/m² that passed our other checks, our DFT code's and VASP's sizes differed by over a quarter at 17 of 48 sites of Ni and 12 of 44 of Ir, against 4% of all others.", "At Zr1, Zr2, Ni1 and Ni2, a coarser mesh of k-points may change the gradient by up to a quarter, or by 0.04 × 10²¹ V/m² where it is small.", "The remaining notes are on the crystal's structure and ground state.", "Another structure of this formula, one from Alexandria in space group Cmcm, lies 35 meV per atom below the crystal.", "The magnetic order is undecided, since the lowest states are too close to rank with confidence. DFT often gives a metal weak moments that the real one lacks, so this one's may not be real."]}, "run_times": {"this_property": ["Our DFT code, r²SCAN single point with electric field gradients, 2 runs (12 atoms, spin-polarised): 18 s (500 k-points) and 58 s (1,323 k-points) on 16 vCPUs (Intel Xeon).", "Our DFT code, r²SCAN single point (12 atoms, 784 k-points, spin-polarised): 26 s on 16 vCPUs (AMD EPYC).", "Together these used 27 vCPU-minutes."]}}